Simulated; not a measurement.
{"formula": "Ag2F3", "space_group": "C2/c", "property": "refractive index and optical absorption", "method": {"name": "r²SCAN by independent particles, moved to HSE06's gap, without excitons, local fields, phonons or spin–orbit coupling", "program": "dft", "known_error": "We have no test on magnets, and in our tests on 54 other crystals with direct gaps over 1.2 eV, it missed the refractive index measured below the gap by 3% on average."}, "notes": ["The onsets share the error of HSE06's gap. We have no test on such magnets, and in our tests on 44 magnetic insulators of 3d metals HSE06 missed the measured gap by 0.7 eV on average.", "The remaining notes are on the crystal's structure and ground state.", "r²SCAN can choose the wrong magnetic order, or give one to a crystal that really has none."], "caution": "Some of these results are doubtful; see the notes after them.", "values": {"refractive_index_at_long_wavelengths": 2.17, "electronic_permittivity": 4.72, "refractive_index_at_589_nm": 2.75, "refractive_index_at_589_nm_by_polarisation": {"along b": 2.33, "at 23° from c": 2.56, "at 56° from a": 3.26}, "birefringence_at_long_wavelengths": 0.438, "birefringence_at_589_nm": 0.929, "abbe_number": null, "onset_of_direct_absorption_at_1_per_μm_eV": 2.35, "onset_above_band_gap_eV": 0.09, "onset_of_direct_absorption_at_10_per_μm_eV": 2.4, "direct_absorption_at_589_nm_per_μm": 0, "efficiency_of_an_ideal_solar_cell_0.5_μm_thick_by_direct_absorption_percent": 14.7}, "structure": {"cell": {"a": 9.517, "b": 6.354, "c": 5.746, "beta": 122.72}, "sites": [["Ag", "4c", 0.25, 0.25, 0], ["Ag", "4e", 0, 0.2426, 0.25], ["F", "4e", 0, 0.8639, 0.25], ["F", "8f", 0.2059, 0.4059, 0.6471]], "relaxed_in": "r²SCAN", "starting_structure": "a calculated one from the Alexandria database"}, "ground_state": {"method": "r²SCAN", "program": "dft", "energy_above_hull_meV_per_atom": 18, "magnetic_order": "antiferromagnetic", "kind_of_order_is_decided_in_this_method": false}, "notes_on_the_results": {"notes": ["Every transition is moved up by 1.63 eV, which makes the least direct gap 2.35 eV, as in HSE06. The band gap in HSE06 is 2.26 eV, and without phonons nothing is absorbed between the two.", "The transition across r²SCAN's least direct gap is forbidden or nearly so: its Kane energy 2|p|²/m is under 0.01 eV. No transition at that point up to 3.0 eV higher has a mean Kane energy of 1 eV. But absorption is strong just above that gap, so the transition across the least direct gap doesn't describe the edge.", "The polarisations' onsets lie close together: their spread, from where one reaches 1 per μm to where all do, is 0.06 eV.", "Up to 9 eV, the mean ε₂, smoothed by 0.1 eV, has peaks of 10 at 2.6 eV, 0.94 at 4.7 eV and 1.6 at 6.4 eV.", "The mean index rises by 1.0151 from 656 to 486 nm, for an Abbe number of 1.7, which doesn't count, since the crystal absorbs at or near those wavelengths.", "Sunlight (AM1.5G) offers 9.5 mA/cm² above the band gap of 2.26 eV, of which a film 500 nm thick on a mirror, with no reflection at its front, absorbs 8.1 by direct transitions. With only the radiative loss of a perfect absorber with that gap, a film's efficiency would be 14.7%. That is as uncertain as the absorption near the edge.", "The shift exceeds the gap that it corrects, so the strength of the absorption near the edge is uncertain. Where that absorption is strong, the index is uncertain too, even at long wavelengths. In a magnet one shift for all transitions is crude, and those within an ion's own shell, which colour many such crystals, are missing.", "The remaining notes are on the crystal's structure and ground state.", "The crystal's relaxation began in space group R-3 with 10 atoms in the primitive cell, and didn't keep that symmetry.", "The magnetic order is undecided, since the states that were compared may fill their orbitals differently.", "Against the structure on which the magnetic orders were first compared, the lowest one's relaxation strains the crystal by up to 4.7% and shifts atoms by up to 0.25 Å.", "Without a U, the gap in r²SCAN of a compound with moments on an open d shell can be several times too narrow."]}, "run_times": {"this_property": ["HSE06 single point with band energies (20 atoms, 24 k-points, bands at 7 k-points, spin-polarised): 97 s on 16 vCPUs (AMD EPYC).", "r²SCAN single point with independent-particle optics, 2 runs (20 atoms, 320 k-points, spin-polarised): 3.5 min (1 k-point for the optics, 27 empty bands) and 47 min (62 empty bands, k·p interpolation between the k-points) on 16 vCPUs (AMD EPYC).", "Together these used 14 vCPU-hours."]}}